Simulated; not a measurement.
{"film": "amorphous In–Ga–Zn oxide (In:Ga:Zn = 4:2:3)", "defect": "an oxygen vacancy", "method": "Plane-wave PAW DFT in VASP 6.6.1, with the potentials In_d, Ga_d_GW, Zn, O and H, at 450 eV, in a periodic amorphous cell of about 72 metal atoms, made self-consistent at the one k-point (¼, ¼, ¼). Each run begins with a rough one in PBEsol, which in a charged cell gives a BRMIX warning, as it starts from neutral atoms. Every run is a single point at a structure that r²SCAN relaxed in our DFT code, in a cell that a learned potential had quenched. A defect's structure is a minimum from a search about one site. It needn't be the lowest there, nor its charge the stable one. The cell has one defect for about 100 O, and a uniform background cancels any charge. Its O are matched to the perfect film's by the least movement, which also names any vacant site, and a distance from the defect is from the nearest of that site and its H. r²SCAN and LAK are meta-GGAs, and HSE06 is a screened hybrid. A shift is a core electron's binding energy, as XPS sees it, less its element's mean in the perfect cell. An initial-state shift has no hole, and is that of the depth of r²SCAN's 1s level, for the metals too. A shift with the hole comes from the cost in total energy of taking an electron from one atom's O 1s, In 3d, Ga 2p or Zn 2p shell and out of the cell, while the valence electrons relax, without spin, and the atoms and the other core electrons are held. That cost less the 1s level's depth is set against its mean over eight O, or two atoms of that metal, drawn at random from the perfect cell, and the difference is added to the initial-state shift. A defect's cell is aligned with the perfect one on the levels of the half of the atoms that lie furthest from the defect. The atoms described are any hydroxyl's O, the nearest metal to any H on metal and, where electrons are trapped, the nearby metal or pair of metals whose spheres gain most s electrons in r²SCAN. Beside an H, those must also match the metals that hold the electrons in our DFT code. If that leaves no O or no metal, the most changed one is added, which is that within 4 Å whose 1s level the defect moves most, up or down. In, Ga and Zn count as bonded to O within 2.65, 2.35 and 2.5 Å, and to H within 2.45, 2.2 and 2.25, and H to O within 1.3.", "film's_making": "The film is modelled by 6 cubic, periodic and stoichiometric cells of 168 atoms, with no surface and no hydrogen of their own. A learned potential cooled each from a melt, at 10 K/ps from 1,900 to 700 K, at no pressure. 2 more of this film's cells were dropped for beginning to crystallise. r²SCAN relaxed the cells to zero pressure, though a cube keeps a shear stress of about 1 GPa, and aged them: it put a vacancy (neutral, and +2) or a proton at each O, or a hydride beside each metal atom, relaxed, undid that and relaxed again, and kept any form that was over 0.04 eV lower with no O–O or metal–metal bond. A wider search can still find lower ones. A sputtered or ALD film isn't made so, and its structure may differ.", "known_errors": "An initial-state shift can have the wrong sign beside a defect: in our first 450 or so defects, r²SCAN's hole added 0.4 to 1.0 eV at a hydroxyl, and took 0.3 to 1.0 eV from a metal with trapped electrons, 0.2 ± 0.1 from a hydride's metal and 0.1 ± 0.2 from an O beside a vacancy. Beside a charged defect that was alone, with no free carriers, the shifts would be roughly 0.2 eV higher for each positive charge and lower for each negative one, which can be 100% of them, and that isn't added. The few drawn atoms leave the zero of the shifts with a hole unsure by about 0.04 eV, or 8% of a shift of 0.5 eV. In five defects' cells, a cutoff of 600 eV or four k-points moved r²SCAN's shifts by at most 0.01 eV, or 2% of their mean size. Between gases, such shifts were within about 5% of those of PySCF with all electrons, though each metal had only two or three gases. No larger cell was tried, and no second code has repeated a film.", "lab_check": "Against hydroxyls' measured O 1s shifts in eight crystalline hydroxides and oxyhydroxides, r²SCAN's were 14% (0.16 eV) off on average, mostly too small, which passes our bar of 25%. LAK's and HSE06's were 12% off. In amorphous InGaZnO₄, ZnGa₂O₄ and ZnAl₂O₄, seven separations of O 1s from a metal's line, less the same in that metal's own oxide, were 92% (0.23 eV) off in r²SCAN, which misses that bar, though the sources themselves scatter by 0.1 to 0.3 eV. The shifts of metal–metal bonds in GaSe and InSe had the right sign and were 33% too small, but are too few for a test. No shift at a vacancy or a hydride was checked.", "series": "XPS shifts: oxygen vacancies in amorphous In–Ga–Zn oxide (In:Ga:Zn = 4:2:3)", "cell": {"name": "cell 5, site 151", "atoms_with_no_defect": "In32 Ga16 Zn24 O96", "side_Å": 12.91, "film's_density_g/cm³": 6.04}, "charge": "+2", "metals_about_the_vacant_site_in_the_perfect_film": "GaZn2", "atoms_within_4_Å_of_the_defect_or_described_below,_by_their_numbers_in_this_cell,_xyz_in_Å": "the vacant site: 0.00 0.00 0.00; Zn 60: -1.22 1.30 0.94; O 118: -0.05 0.22 2.09; O 79: -1.79 0.69 -0.86; Ga 43: -0.95 -0.73 -1.75; Zn 48: 1.32 -1.29 1.45; O 144: 0.74 -1.38 -1.90; O 109: 0.28 -2.64 0.72; O 104: -2.15 -2.09 -1.28; O 113: -2.79 0.37 1.69; O 119: 1.97 1.11 -2.43; O 160: 2.81 -1.86 0.19; In 20: -1.57 -0.97 2.98; Ga 34: 1.35 0.86 3.19; In 24: 1.44 -3.13 -0.95; O 95: -1.00 3.19 1.31; Ga 41: 1.86 -0.56 -3.15; O 159: -1.33 -0.11 -3.45; O 126: 0.37 3.39 -1.54; In 22: -3.76 -0.22 -0.04; In 30: -1.47 -3.47 0.18; O 106: 2.25 -0.72 2.99; O 78: 1.93 2.41 2.41", "atoms": [{"line": "O 1s of atom 118", "is": "the most changed O within 4 Å", "neighbours_(and_how_many_O_each_metal_has)": "Ga at 1.90 Å (4 O), Zn at 1.96 Å (4 O), In at 2.13 Å (5 O), Zn at 2.14 Å (4 O)", "from_the_defect_Å": 2.1, "in_the_perfect_film": "Ga at 1.80 Å (4 O), Zn at 2.02 Å (5 O), In at 2.05 Å (5 O)", "moved_from_there_Å": 1.06, "initial-state_shift_in_r²SCAN_eV": 0.54, "of_which_the_change_from_the_perfect_film_eV": 1.21, "shift_with_the_hole_eV": {"r²SCAN": 0.55, "LAK": 0.54, "HSE06": 0.56}}, {"line": "Zn 2p of atom 60", "is": "the most changed metal within 4 Å", "neighbours": "O at 1.94, 1.96, 1.97 and 1.99 Å; nearest metal In at 3.07 Å", "from_the_defect_Å": 2.01, "in_the_perfect_film": "O at 1.94, 2.01, 2.02, 2.03 and 2.17 Å; nearest metal In at 2.99 Å", "moved_from_there_Å": 0.07, "initial-state_shift_in_r²SCAN_eV": 0.18, "of_which_the_change_from_the_perfect_film_eV": 1.04, "shift_with_the_hole_eV": {"r²SCAN": 0.16, "LAK": 0.11, "HSE06": 0.17}}], "other_atoms_within_4_Å": {"columns": "the atom (and its neighbours), its distance from the defect in Å, its initial-state shift in r²SCAN, and the change in that from the perfect film, in eV", "rows": ["O 79 (In2GaZn, was In3Zn) 2.10 0.44 0.99", "Ga 43 (4 O) 2.12 0.40 0.37", "Zn 48 (4 O) 2.35 0.17 0.57", "O 144 (InGa2) 2.46 0.32 0.50", "O 109 (In2Zn) 2.75 -0.34 0.32", "O 104 (InGa2) 3.26 0.69 0.00", "O 113 (In2Zn2) 3.28 -0.11 0.42", "O 119 (GaZn2) 3.32 0.10 0.03", "O 160 (In2Zn2) 3.37 0.20 0.13", "In 20 (5 O) 3.51 0.24 0.33", "Ga 34 (4 O) 3.57 -0.10 0.52", "In 24 (5 O) 3.58 -0.01 0.17", "O 95 (In2Zn2) 3.59 0.69 0.52", "Ga 41 (4 O) 3.70 -0.16 0.11", "O 159 (InGa2) 3.70 0.41 -0.06", "O 126 (InGaZn) 3.74 -0.16 0.26", "In 22 (5 O) 3.76 0.32 0.39", "In 30 (5 O) 3.78 0.31 0.03", "O 106 (GaZn2) 3.81 -0.46 -0.05", "O 78 (InGaZn2) 3.92 0.22 0.12"]}, "initial-state_shifts_in_r²SCAN_of_the_cell's_95_O": {"mean_change_from_the_perfect_film_of_the_13_within_4_Å_eV": 0.34, "greatest_eV": {"here": 1.44, "at_the_same_sites_in_the_perfect_film": 1.41}, "number_over_+0.8_eV": {"here": 4, "at_the_same_sites_in_the_perfect_film": 3}}, "rough_addition_to_the_shifts_beside_the_defect_if_it_were_alone,_with_no_background_or_free_carriers,_as_a_point_charge_in_the_film's_calculated_static_permittivity_eV": 0.4, "mean_seconds_for_one_hole_on_16_vCPUs,_with_the_last_two_starting_from_r²SCAN's_orbitals": {"the start in PBEsol": 259, "r²SCAN": 380, "LAK": 384, "HSE06": 2236}, "run_times": ["r²SCAN ground state, with core levels and field gradients, in VASP, 2 runs (167 to 168 atoms): 643 to 657 s each on 16 vCPUs (AMD EPYC).", "single points with a core hole in r²SCAN, then LAK, then HSE06, in VASP, 2 runs (167 atoms): 2,883 to 3,637 s each on 16 vCPUs (AMD EPYC, Intel Xeon).", "LAK ground state, with core levels and field gradients, in VASP (167 atoms): 694 s on 16 vCPUs (Intel Xeon).", "HSE06 ground state, with core levels and field gradients, in VASP (167 atoms): 2,715 s on 16 vCPUs (Intel Xeon)."]}